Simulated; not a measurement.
{"formula": "Cs3PdO2", "space_group": "Pnnm", "property": "Bader charges", "method": {"name": "r²SCAN+rVV10, with Bader's analysis of the density", "program": "our DFT code", "known_error": "In our tests on over 100 crystals, our DFT code's and VASP's mean charges of an element differed by 0.01 e in the median, and by about 0.3 e at most, in perchlorates, where our DFT code's match a calculation with all the electrons."}, "notes": ["A Bader charge is not an oxidation state: in a salt it's usually smaller, and in an alloy it also counts how the atoms share the space.", "Our own script averages the atoms' charges, and gives any maximum of the density on a bond between two like atoms of a non-metal or metalloid to those atoms.", "The remaining notes are on the crystal's structure and ground state.", "Without a U, the gap in r²SCAN+rVV10 of a compound with moments on an open d shell can be several times too narrow.", "r²SCAN+rVV10 can choose the wrong magnetic order, or give one to a crystal that really has none."], "values": {"mean_charges_e": {"Cs": 0.77, "Pd": 0.08, "O": -1.19}, "mean_basin_volumes_Å3": {"Cs": 35.1, "Pd": 30.9, "O": 16.5}}, "structure": {"cell": {"a": 6.244, "b": 11.593, "c": 4.674}, "sites": [["Cs", "2a", 0, 0, 0], ["Cs", "4g", 0.412, 0.2308, 0], ["Pd", "2c", 0, 0.5, 0], ["O", "4g", 0.2355, 0.6095, 0]], "relaxed_in": "r²SCAN+rVV10", "starting_structure": "a calculated one from the Alexandria database"}, "ground_state": {"method": "r²SCAN+rVV10", "program": "our DFT code", "energy_above_hull_meV_per_atom": 36, "magnetic_order": "antiferromagnetic"}, "run_times": {"this_property": ["Our DFT code, r²SCAN+rVV10 single point with Bader charges (24 atoms, 144 k-points, spin-polarised): 90 s on 16 vCPUs (Intel Xeon)."]}}